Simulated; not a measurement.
{"formula": "OsI2F2", "space_group": "Cmmm", "property": "magnetic ground state among collinear orders", "method": {"name": "r²SCAN+rVV10", "program": "dft", "known_error": "On insulators without a U in our tests, it told rightly whether a magnet has a net moment or is an antiferromagnet in 124 of 135, missed measured ordered moments by 0.4 μB on average, and gave an order to 9 of 22 that really have none. Its competing phases and elements may have used any of our builds. Put on one zero, their energies agreed within 0.13 meV per atom in nine of ten, but about one magnetic run in fifty ended in another state."}, "notes": ["The moments are spins alone, and a site's is that within a sphere whose radius is about 0.4 of its atom's shortest bond. That holds only a third to three quarters of a 4d or 5d ion's spin.", "The values with spin–orbit coupling rest on a further run, with no atom moved and the spins started along c. All the others leave it out.", "Without a U, the gap in r²SCAN+rVV10 of a compound with moments on an open d shell can be several times too narrow.", "The magnetic orders were compared without spin–orbit coupling, which is strong on Os, and can change which is lowest."], "caution": "Some of these results are doubtful; see the notes after them.", "values": {"magnetic_order": "antiferromagnetic", "kind_of_order_is_decided_in_this_method": true, "net_moment_μB_per_formula_unit": 0.0, "site_moments_μB": {"Os": [0.9, -0.9], "F": [0.15, -0.15]}, "with_spin_orbit": {"sizes_of_spin_moments_μB": {"Os": 0.85}}, "without_it_on_the_same_k_points": {"sizes_of_spin_moments_μB": {"Os": 0.9}}, "list_of_orders": [{"order": "the ground state's order (spins opposed in all of the Os–Os pairs at 3.96 Å and none at 5.50 Å)", "energy_meV_per_magnetic_atom": -48}, {"order": "spins opposed in all of the Os–Os pairs at 3.96 Å and 1/4 at 5.50 Å", "energy_meV_per_magnetic_atom": -47}, {"order": "spins opposed in all of the Os–Os pairs at 3.96 Å and half at 5.50 Å", "energy_meV_per_magnetic_atom": -46}, {"order": "spins opposed in all of the Os–Os pairs at 3.96 Å and 3/4 at 5.50 Å", "energy_meV_per_magnetic_atom": -45}, {"order": "parallel spins", "energy_meV_per_magnetic_atom": 0}]}, "structure": {"cell": {"a": 7.823, "b": 7.543, "c": 3.955}, "sites": [["Os", "2a", 0, 0, 0], ["I", "4j", 0, 0.2401, 0.5], ["F", "4g", 0.2441, 0, 0]], "relaxed_in": "r²SCAN+rVV10", "starting_structure": "a calculated one from the Open Quantum Materials Database"}, "ground_state": {"method": "r²SCAN+rVV10", "program": "dft", "energy_above_hull_meV_per_atom": 0}, "notes_on_the_results": {"notes": ["By their coarse meshes of k-points, the list's energies can be several meV off.", "Spins are opposed in all of the Os–Os pairs at 3.95 Å and in none at 5.43 Å. The spins form alternating (001) layers, 4.0 Å apart.", "This is the lowest state found from nine collinear starts. The list's distances and energies, per Os, are from rougher runs with fewer k-points, on the structure relaxed from parallel spins. With the two compared states relaxed and with the full k-points, this state lies 53 meV per Os below parallel spins. The list leaves out further states, from −44 up.", "By our own fit to the orders' energies, the couplings compete. So a non-collinear order, which this search leaves out, is likely to be lower.", "By the formula's charges, its Os has four 5d electrons, and in an octahedron spin–orbit coupling usually leaves such an ion with no moment (J = 0). So the real crystal may well have no moments on Os, and no order of them. In our tests K₂OsBr₆ and Ba₂YIrO₆ kept their moments even with the coupling, though both are really non-magnetic (Warzanowski et al., doi:10.1103/PhysRevB.108.125120, 2023; and Hammerath et al., arXiv:1707.06027, 2017)."]}}